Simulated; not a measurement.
{"film": "amorphous Ga–Zn oxide (Ga:Zn = 1:1)", "atoms_in_a_cell": {"Ga": 36, "Zn": 36, "O": 90}, "method": "Plane-wave PAW calculations in our DFT code, on periodic amorphous cells of about 72 metal atoms, which a learned potential quenched and r²SCAN relaxed. The other methods are single points there, and the nuclei are at rest. DD-PBE0 has 1/ε∞ of exact exchange, and HISS is a double range-separated hybrid. DD-RSH-CAM has Thomas and Fermi's range here, counting the d shells, which isn't fitted to ε(q) as the published method's is. In the gaps that share is 0.306 and that range 1.29 Å⁻¹, while for ε∞ DD-PBE0's share is 1.11 over r²SCAN's ε∞ of the cell. The structures are from the one k-point (¼, ¼, ¼), and the levels and masses from a 2×2×2 mesh that includes Γ. Permittivities are by perturbation theory, with the field on a shifted 2×2×2 mesh. The middle of the smooth cutoff is at 540 eV, or 510 in the hybrids and 570 in TASK, and the ageing's trials were at 330.", "film's_making": "The film is modelled by 8 cubic, periodic and stoichiometric cells of 162 atoms, with no surface and no hydrogen of their own. A learned potential cooled each from a melt, at 10 K/ps from 1,900 to 700 K, at no pressure. r²SCAN relaxed the cells to zero pressure, though a cube keeps a shear stress of about 1 GPa, and aged them: it put a vacancy (neutral, and +2) or a proton at each O, or a hydride beside each metal atom, relaxed, undid that and relaxed again, and kept any form that was over 0.04 eV lower with no O–O or metal–metal bond. A wider search can still find lower ones. A sputtered or ALD film isn't made so, and its structure may differ.", "definitions": "The gap is from the highest filled level to the lowest empty one. The former is a localised tail state, so it isn't a Tauc gap. An edge's zero is the electrostatic potential within 0.5 Å of the O nuclei, less the free atom's, as a mean. It depends on the PAW datasets, so only changes between films in one method mean anything. Those aren't band offsets, since the zero moves with O's neighbours, as a core level does. The mass is the mean of three at the conduction band's minimum, with no carriers. The ions' part is harmonic and at fixed strain, and one soft mode can raise it greatly, so a film's is its cells' median. A metal atom is bonded to each O within 2.65 Å for In, 2.4 for Ga and 2.5 for Zn. The number of atoms that a state is spread over is the inverse of the sum of their shares' squares. Bragg strength is the mean of the three largest |⟨exp(ik·r)⟩|², and crystal-like atoms are counted by Steinhardt's q₆, each for the more ordered of the cations and the anions. A cell that passed 0.35 or 25% was dropped.", "known_errors": "In one cell of InGaZnO₄, Γ alone gave gaps within 0.05 eV (1.1%) of this mesh's in r²SCAN, TASK, HSE06, PBE0, DD-RSH-CAM and G₀W₀, and finer meshes raised r²SCAN's ε∞ by 0.4%. G₀W₀'s gap there, at Γ, was 21% wider from HSE06 than from r²SCAN. Before any ageing, eight cells of InGaZnO₄ that were three times as large had mean gaps at Γ 11 ± 4% narrower in r²SCAN and 7 ± 2% in HSE06 than eight of this size (with standard errors). So the gap isn't converged in size, probably since a larger cell holds a deeper tail state. In r²SCAN those cells were 1.3 ± 0.8% denser, and their mean bonds 0.1 to 0.2% longer. For ten cells drawn at random across the films, r²SCAN in VASP (at 600 eV, with its own PAW datasets) gave gaps at Γ 1.2 to 2.7% narrower than our DFT code's, and pressures of 0.8 to 1.1 GPa, which our DFT code's stiffnesses turn into 0.8 to 1.2% more volume. With harder datasets, at 750 eV and Γ alone, one of them had −0.6 GPa.", "lab_check": "Against measured films, r²SCAN's densities of InGaZnO₄, In₂O₃ and Ga₂O₃ were 2.3% off and the peaks of six bond lengths 0.9% (root mean squares), within our bars of 5 and 2%. Ten measured gaps, of eight compositions from In:Ga:Zn 1:0:1 to Ga₂O₃, were compared with the nearest of ours. On average HSE06's were 21% too narrow, which misses our bar of 15%, r²SCAN's 56%, TASK's 25% and those of G₀W₀ on r²SCAN 6%, while HISS's were 8% too wide, DD-PBE0's 9% and DD-RSH-CAM's 34%. A measured gap is an extrapolated onset, which leaves out the tail states that set these. HSE06's changes with composition were off by 18% of the measured changes (0.14 eV), within our bar of 50%. With no bar set, for InGaZnO₄ and Ga₂O₃ the root of DD-PBE0's ε∞ was 3 to 5% under the refractive index at 620 to 980 nm, and that ε∞ with the ions' part was 1 and 10% over the static permittivity. The masses and edges weren't checked.", "cell": 8, "structure_in_r²SCAN": {"cube's_side_Å": 12.65, "positions_Å": ["Ga 6.047 3.610 4.028", "Ga 1.094 11.286 8.538", "Ga 11.701 2.235 2.496", "Ga 1.204 1.274 7.218", "Ga 0.037 3.740 10.149", "Ga 6.519 8.350 0.589", "Ga 3.941 12.332 0.720", "Ga 9.248 3.153 0.806", "Ga 7.713 11.428 4.287", "Ga 1.445 8.623 10.423", "Ga 2.983 4.079 8.261", "Ga 3.583 2.343 5.496", "Ga 7.809 3.543 10.460", "Ga 10.584 0.794 5.345", "Ga 12.039 5.599 1.991", "Ga 12.167 0.745 10.386", "Ga 6.042 8.505 9.086", "Ga 8.768 9.562 8.843", "Ga 11.473 6.525 11.521", "Ga 8.572 12.454 7.397", "Ga 2.369 1.810 2.515", "Ga 5.929 6.952 6.141", "Ga 8.128 6.696 10.964", "Ga 2.353 6.419 2.529", "Ga 8.617 5.402 3.144", "Ga 0.352 11.821 5.662", "Ga 10.803 7.401 7.251", "Ga 4.153 6.707 11.238", "Ga 6.301 1.155 9.252", "Ga 3.949 4.259 0.942", "Ga 6.169 2.140 1.153", "Ga 4.448 11.132 8.869", "Ga 10.674 7.909 3.899", "Ga 4.680 3.367 10.947", "Ga 0.467 11.977 2.410", "Ga 8.918 10.247 12.220", "Zn 3.428 11.553 5.567", "Zn 9.538 7.498 1.072", "Zn 3.270 0.491 10.335", "Zn 3.517 5.441 5.386", "Zn 2.547 9.483 1.164", "Zn 4.277 9.705 11.721", "Zn 0.888 9.285 3.745", "Zn 11.300 9.487 10.104", "Zn 7.689 8.546 3.893", "Zn 8.499 1.897 3.671", "Zn 1.920 2.038 12.181", "Zn 5.276 10.148 3.064", "Zn 1.053 3.909 4.266", "Zn 0.996 8.587 7.138", "Zn 5.948 5.365 8.820", "Zn 1.120 11.233 11.870", "Zn 10.056 2.244 8.483", "Zn 0.470 6.498 5.212", "Zn 8.429 5.821 6.181", "Zn 10.799 10.172 6.600", "Zn 6.220 10.053 6.508", "Zn 10.672 0.155 0.399", "Zn 9.800 4.993 9.091", "Zn 7.068 11.875 0.936", "Zn 12.605 4.873 7.582", "Zn 3.482 7.295 8.224", "Zn 3.359 8.482 4.609", "Zn 5.734 0.356 6.513", "Zn 10.409 11.072 3.506", "Zn 11.693 9.884 1.243", "Zn 9.138 12.437 10.477", "Zn 5.085 0.541 3.350", "Zn 7.199 3.254 6.925", "Zn 10.962 4.117 4.746", "Zn 1.628 5.712 12.065", "Zn 5.496 6.599 2.981", "O 0.606 1.173 2.290", "O 7.901 2.230 1.758", "O 10.607 8.401 5.686", "O 1.145 5.861 1.295", "O 12.493 1.040 5.976", "O 8.866 12.122 12.493", "O 4.001 5.660 2.098", "O 12.095 12.247 11.801", "O 9.476 10.367 10.444", "O 9.125 7.262 2.993", "O 9.614 1.255 6.851", "O 0.905 10.608 1.237", "O 10.405 8.658 8.516", "O 3.366 0.295 2.370", "O 5.270 2.461 2.770", "O 4.612 3.833 5.201", "O 11.677 9.243 3.116", "O 6.475 9.947 4.668", "O 2.138 8.588 8.654", "O 4.385 0.724 5.161", "O 0.997 11.270 4.018", "O 1.284 4.218 8.877", "O 7.336 12.041 6.091", "O 2.270 2.468 4.203", "O 10.174 9.224 0.363", "O 3.720 10.284 4.211", "O 2.303 9.621 11.811", "O 9.049 3.266 11.689", "O 2.387 8.258 2.652", "O 9.880 6.177 10.644", "O 7.716 8.086 9.853", "O 6.000 1.890 7.597", "O 5.179 8.120 7.339", "O 9.827 5.911 7.438", "O 11.829 6.466 3.660", "O 1.515 8.267 5.299", "O 0.162 10.447 7.086", "O 12.330 8.017 10.902", "O 1.957 12.285 6.618", "O 2.724 11.586 9.309", "O 12.358 3.927 2.792", "O 4.626 6.967 4.771", "O 6.151 8.332 2.398", "O 6.327 2.456 10.546", "O 6.473 11.924 2.868", "O 11.304 11.832 1.995", "O 10.664 2.211 4.072", "O 5.078 12.602 9.806", "O 7.315 2.730 4.996", "O 9.080 0.133 4.123", "O 3.145 5.628 7.250", "O 7.183 10.030 0.156", "O 7.083 9.812 8.176", "O 9.540 10.973 7.754", "O 8.469 3.479 8.674", "O 12.569 6.857 7.173", "O 4.903 9.712 9.925", "O 0.387 10.344 9.985", "O 9.633 4.598 1.869", "O 2.381 7.064 10.947", "O 11.188 6.583 0.696", "O 6.587 5.328 6.995", "O 3.634 4.999 11.876", "O 10.684 1.984 1.036", "O 0.316 2.241 11.126", "O 4.276 10.524 0.939", "O 6.762 5.130 3.203", "O 5.627 0.492 0.483", "O 12.557 4.456 5.715", "O 0.537 0.480 8.797", "O 4.963 7.919 12.354", "O 8.830 10.089 3.582", "O 3.208 2.325 10.762", "O 7.882 7.191 0.085", "O 11.354 3.781 8.841", "O 2.544 0.060 12.213", "O 10.467 0.999 9.868", "O 4.971 6.927 9.600", "O 7.524 7.333 5.395", "O 2.002 5.639 4.176", "O 7.889 0.255 9.068", "O 7.097 5.257 10.434", "O 4.515 4.132 9.245", "O 11.149 11.619 5.256", "O 5.403 3.459 0.136", "O 12.602 5.079 11.370", "O 9.268 4.868 4.752", "O 4.756 11.285 7.079", "O 2.593 2.994 1.126", "O 2.613 2.524 7.101"], "greatest_shear_stress_from_being_held_cubic_GPa": 1.3}, "network_in_r²SCAN": {"percent_of_atoms_by_their_number_of_bonds": {"Ga": {"4": 78, "5": 22}, "Zn": {"4": 81, "5": 19}, "O": {"2": 2, "3": 59, "4": 39}}, "bonds'_quartiles_Å": {"Ga–O": [1.835, 1.857, 1.895], "Zn–O": [1.938, 1.981, 2.048]}, "percent_of_linked_polyhedra_that_share": {"a corner": 88, "an edge": 12, "a face": 0}, "radius_of_a_cell's_widest_void_to_the_nuclei_Å": 2.5, "Bragg_strength": 0.17, "percent_of_crystal-like_atoms": 2, "mean_Bader_charges_e": {"Ga": 1.95, "Zn": 1.32, "O": -1.31}}, "edge_states_in_HSE06": {"highest_filled": {"atoms_that_it_is_spread_over": 6, "percent_on": {"Ga": 1, "Zn": 18, "O": 81}}, "lowest_empty": {"atoms_that_it_is_spread_over": 150, "percent_on": {"Ga": 24, "Zn": 27, "O": 50}}}, "warnings_on_these_values": ["permittivities: soft_polar_mode"], "values": {"gap, in eV": {"r²SCAN": 1.34, "TASK": 2.37, "HSE06": 2.55, "HISS": 3.46, "DD-PBE0": 3.82, "DD-RSH-CAM": 4.63, "G₀W₀ on r²SCAN": 3.22}, "valence edge against a reference at the O atoms, in eV": {"r²SCAN": -9.59, "TASK": -10.0, "HSE06": -10.46, "HISS": -11.44, "DD-PBE0": -11.28, "DD-RSH-CAM": -12.09}, "conduction edge against a reference at the O atoms, in eV": {"r²SCAN": -8.25, "TASK": -7.63, "HSE06": -7.9, "HISS": -7.98, "DD-PBE0": -7.46, "DD-RSH-CAM": -7.47}, "electron's effective mass, in m₀": {"r²SCAN": 0.27, "TASK": 0.327, "HSE06": 0.295}, "optical permittivity ε∞": {"r²SCAN": 3.66, "DD-PBE0": 3.27}, "ions' part of the static permittivity": {"r²SCAN": 7.1}, "density, in g/cm³": {"r²SCAN": 5.17}, "mean Ga–O bond, in Å": {"r²SCAN": 1.875}, "mean Zn–O bond, in Å": {"r²SCAN": 2.008}, "mean number of bonds of Ga": {"r²SCAN": 4.22}, "mean number of bonds of Zn": {"r²SCAN": 4.19}, "mean number of bonds of O": {"r²SCAN": 3.37}}, "ageing_in_r²SCAN": {"trials": 342, "of_which_lowered_the_cell": 0, "lower_forms_taken": 0, "each_cell's_fall_in_energy_eV": [0.0], "like_trials_afterwards_at_random_sites": 24, "falls_of_over_0.04_eV_in_those": []}, "note_on_the_runs": "A run of the ageing, or of its test, holds dozens to hundreds of relaxations, of which only the longest gives the steps and atoms below. A figure in a warning there is one run's.", "run_times": ["anneals by molecular dynamics, and relaxations with a learned potential, and not DFT, 7 runs (162 atoms): 119 to 1,100 s each on one shared H100.", "r²SCAN relaxation of the atoms and the volume, in our DFT code (162 atoms): 37 s on 16 vCPUs (AMD EPYC).", "r²SCAN relaxations that age the cell, in our DFT code (161 atoms): 1,051 s on one H200.", "permittivities by perturbation theory, in r²SCAN and then DD-PBE0, in our DFT code (162 atoms): 157 s on one H200.", "single points in r²SCAN, TASK, HSE06, HISS, DD-PBE0, DD-RSH-CAM, with the search for lower states, in our DFT code (162 atoms): 178 s on one H200.", "G₀W₀ on r²SCAN, in our DFT code (162 atoms): 38 s on one H200.", "effective masses by perturbation theory, in r²SCAN, TASK and HSE06, in our DFT code (162 atoms): 31 s on one H200.", "r²SCAN relaxations that test the cell's ageing, in our DFT code (161 atoms): 81 s on one H200."]}